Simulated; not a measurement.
{"material": "amorphous SiO₂/largely crystalline HfO₂ with an oxide layer of 75% Sr and 25% Y", "family": "dipole layers between amorphous silica and largely crystalline hafnia", "design": {"dopant": "Y", "codopant": "Sr", "share": 75}, "added_cations_1e14_per_cm2": {"Sr": 5.44, "Y": 1.81}, "method": "Learned potentials made this structure. NEP89 quenched the two films, and PET-MAD relaxed them, and then, with every mass set to 25 u, melted the middle of the stack at 5000 K, held it at 3200 K for 4.5 ps, cooled it to 1400 K in 9 ps and then to 100 K, and relaxed it. r²SCAN at 500 eV (PAW, Γ point, dipole correction) then relaxed it for up to 12 steps, towards 0.12 eV/Å. Atoms tagged 0 stayed where the potentials put them, and those tagged 2 moved as one body. The undoped stacks' and crystalline oxides' values were calculated beforehand in the DFT code, with the same PAW files. A threshold shift is the vacuum step of a blank, which is the same stack with a layer of HfO₂, less this stack's.", "check_against_measurements": "This method missed its check: for six elements, differences between mean shifts were 0.32 V off, where 0.25 was allowed and predicting no change gives 0.44. That supports a large change's direction, and not its size. The other quantities are unchecked. Measured with Sr alone, in other stacks: the most negative of five caps of unknown dose (Kirsch et al., Applied Physics Letters, 2008), whose shifts were 0.25 to 0.6 V in size (Sivasubramani et al., VLSI Symposium 2007). Measured with Y alone, in other stacks: −0.14 V for 0.1 nm of its oxide, and −0.22 V for 0.7 nm (Zheng et al., IEEE Transactions on Electron Devices, 2022).", "limits": "There is no silicon channel, gate metal or fixed charge, and the layer was put at the interface by hand. The potentials have no explicit long-range electrostatics. PET-MAD's energies favour large dipoles more than r²SCAN's do, so it probably exaggerates differences between layers. The slab's free faces can set its gap. The melt's height is fixed by an assumed volume for each oxide, which the added thickness mostly repeats.", "note": "This is one small glass. Its step scatters from glass to glass by 0.6 to 1.2 V, depending on the layer, so only the mean of many is a prediction. A state's shares are as the DFT code divides it among the atoms, and another division would give other shares.", "zero_of_the_shifts": "The blank only adds HfO₂ to HfO₂, which should shift nothing, yet its vacuum step lies 0.26 ± 0.05 V from that of the stack with no layer, for an unknown cause. So the zero of these shifts is unsure by about that much, and those from the blank were mostly more negative than the measured ones.", "threshold_shift_of_all_cells_V": {"mean": -1.021, "standard_error": 0.069, "cells": 126, "mean_from_the_stack_with_no_layer": -0.76}, "r2SCAN": {"vacuum_step_hafnia_less_silica_eV": 0.221, "slab_gap_eV": 3.644, "highest_filled_state_shares": {"O": 0.94, "Si": 0.0, "Hf": 0.01, "Sr": 0.03, "Y": 0.01}, "lowest_empty_state_shares": {"O": 0.68, "Si": 0.16, "Hf": 0.02, "Sr": 0.13, "Y": 0.01}, "threshold_shift_V": -1.45, "largest_force_left_eV_per_angstrom": 0.077, "dopants": {"Sr": {"effective_coordination_number": 4.66, "oxygen_bond_angstrom": 2.501, "share_of_its_oxygens_on_Si": 0.25, "share_of_its_oxygens_on_Hf": 0.75}, "Y": {"effective_coordination_number": 5.19, "oxygen_bond_angstrom": 2.251, "share_of_its_oxygens_on_Si": 0.08, "share_of_its_oxygens_on_Hf": 0.83}}, "Si_O_Si_bridges": 45, "oxygens_on_one_Si": 6, "O_O_bonds": 0}, "structure_from_the_learned_potentials": {"cell_angstrom": [10.5, 10.5, 29.0], "elements": "O Si O O Si Si O O O O O Si O Si O Si O O Si O O O O Si Si O Si O Si O Si O O O Si Si O O Si O O O Si O Si O Si Si Si O O O Si Si O O O Si O O O O O O O Si O O O O O O O O O Hf Hf O O O O O O O O Hf O O O O O O O Hf O O O O O O Hf Hf O O O O Hf O Hf Hf O O O Hf Hf O O O O Hf O O O Hf O Hf O O O Hf Hf Hf O Hf O Hf O Hf Hf Hf Hf O O Hf Sr O O O Y O Sr Sr Sr O Sr O O Sr O Y O", "tags": "10000011001001100010110110111100101010111001000100110000111000100000101021221112222212211222121221111221111112211112122111212222222222111122111111111111111111111", "positions_angstrom": [[8.341, 9.387, 9.566], [5.124, 1.172, 6.145], [5.323, 3.706, 8.483], [8.865, 1.651, 5.848], [7.66, 2.62, 6.367], [10.136, 1.412, 6.818], [0.832, 0.483, 14.846], [3.974, 0.402, 10.29], [8.237, 4.099, 6.115], [4.528, 6.225, 8.489], [10.166, 10.235, 12.354], [8.641, 9.618, 7.975], [7.549, 8.554, 5.124], [4.165, 2.661, 13.319], [3.228, 3.387, 12.161], [0.167, 6.698, 8.509], [8.772, 8.165, 7.273], [3.753, 8.69, 8.95], [2.942, 10.064, 9.367], [9.89, 0.076, 7.697], [9.757, 4.039, 10.102], [4.9, 1.348, 12.579], [0.75, 8.021, 7.713], [8.513, 6.946, 12.96], [0.574, 0.432, 11.161], [2.434, 0.303, 8.009], [7.21, 8.795, 10.592], [7.851, 7.909, 11.778], [2.339, 3.894, 10.925], [3.429, 4.624, 9.978], [5.025, 7.752, 8.534], [9.002, 6.321, 5.305], [6.111, 1.851, 10.229], [10.246, 2.674, 7.847], [0.154, 0.938, 13.461], [6.013, 2.256, 8.68], [1.251, 1.46, 12.284], [3.163, 4.462, 7.086], [0.017, 2.739, 9.469], [1.238, 4.957, 11.51], [6.293, 9.961, 11.283], [3.552, 1.296, 5.765], [1.809, 5.321, 6.784], [3.366, 2.278, 14.658], [9.44, 5.14, 6.333], [1.423, 5.681, 8.337], [2.34, 0.419, 6.399], [10.242, 5.344, 10.969], [8.935, 7.883, 5.665], [7.305, 10.165, 7.251], [1.6, 9.969, 10.325], [9.526, 1.99, 13.923], [4.047, 4.688, 8.478], [1.264, 8.144, 6.164], [5.156, 1.198, 7.783], [0.493, 4.634, 6.063], [6.165, 7.876, 9.707], [5.311, 0.748, 11.131], [10.131, 1.315, 10.151], [9.471, 5.82, 7.811], [0.996, 1.225, 5.994], [10.416, 8.448, 5.26], [9.224, 5.672, 12.157], [2.024, 6.709, 5.917], [6.22, 2.295, 5.655], [6.49, 9.203, 6.202], [7.465, 2.416, 7.971], [5.609, 8.139, 7.058], [10.323, 6.735, 10.08], [2.268, 9.375, 5.877], [1.598, 2.893, 9.877], [5.518, 10.246, 5.468], [4.418, 5.05, 23.826], [2.755, 3.128, 18.174], [6.902, 10.299, 22.059], [8.377, 3.299, 23.446], [9.455, 6.765, 19.661], [5.497, 8.608, 20.199], [9.513, 7.544, 14.072], [1.652, 3.296, 22.06], [4.42, 8.548, 23.823], [6.899, 3.3, 22.063], [9.625, 3.308, 21.858], [4.42, 1.549, 23.823], [2.864, 6.783, 18.17], [5.787, 5.05, 22.353], [4.378, 10.301, 21.866], [5.399, 3.377, 18.062], [8.047, 0.206, 18.513], [1.652, 6.796, 22.062], [1.978, 1.544, 23.873], [9.672, 1.551, 23.812], [7.915, 3.06, 18.626], [0.539, 5.046, 22.345], [0.241, 10.314, 18.176], [7.232, 8.55, 23.874], [1.977, 5.044, 23.875], [0.253, 3.208, 18.148], [1.87, 5.008, 16.409], [5.531, 1.566, 20.125], [1.564, 1.545, 18.747], [0.542, 8.545, 22.343], [4.374, 6.801, 21.868], [5.569, 4.95, 20.208], [8.335, 8.441, 19.809], [0.012, 1.549, 20.197], [6.61, 1.58, 17.993], [3.039, 8.63, 19.797], [8.192, 6.47, 15.826], [0.542, 1.545, 22.342], [7.233, 1.548, 23.873], [1.702, 8.499, 16.287], [5.39, 10.364, 18.01], [9.495, 10.108, 19.76], [4.184, 3.272, 19.74], [1.978, 8.547, 23.874], [2.743, 0.033, 18.051], [6.901, 6.799, 22.064], [1.655, 10.296, 22.057], [1.666, 5.095, 18.411], [9.72, 5.237, 15.461], [5.578, 6.66, 18.273], [9.671, 5.051, 23.819], [9.498, 3.448, 19.752], [9.672, 8.547, 23.814], [8.378, 6.797, 23.447], [4.372, 3.304, 21.868], [9.625, 6.8, 21.858], [7.23, 5.049, 23.876], [3.123, 3.295, 23.452], [8.379, 10.297, 23.444], [5.79, 1.548, 22.352], [9.628, 10.3, 21.858], [3.125, 10.295, 23.449], [0.342, 8.533, 20.157], [6.835, 4.978, 18.495], [2.926, 1.522, 20.179], [4.2, 6.832, 19.722], [3.124, 6.795, 23.452], [5.79, 8.549, 22.351], [4.211, 10.318, 19.694], [6.827, 5.032, 16.33], [0.333, 5.031, 20.138], [1.625, 8.506, 18.296], [0.576, 3.233, 15.598], [5.301, 3.767, 13.689], [0.359, 6.803, 18.19], [3.072, 5.018, 19.911], [6.806, 8.559, 18.252], [8.236, 6.467, 17.965], [7.585, 3.387, 14.576], [9.068, 10.363, 16.053], [4.888, 5.982, 12.791], [8.295, 5.104, 20.024], [3.057, 10.443, 15.618], [7.755, 8.41, 16.261], [7.269, 6.296, 13.819], [4.233, 4.538, 16.01], [7.185, 1.585, 16.154], [1.252, 6.707, 15.153], [3.185, 6.339, 14.255]]}, "structure_after_r2SCAN": {"cell_angstrom": [10.5, 10.5, 29.0], "elements": "O Si O O Si Si O O O O O Si O Si O Si O O Si O O O O Si Si O Si O Si O Si O O O Si Si O O Si O O O Si O Si O Si Si Si O O O Si Si O O O Si O O O O O O O Si O O O O O O O O O Hf Hf O O O O O O O O Hf O O O O O O O Hf O O O O O O Hf Hf O O O O Hf O Hf Hf O O O Hf Hf O O O O Hf O O O Hf O Hf O O O Hf Hf Hf O Hf O Hf O Hf Hf Hf Hf O O Hf Sr O O O Y O Sr Sr Sr O Sr O O Sr O Y O", "tags": "10000011001001100010110110111100101010111001000100110000111000100000101021221112222212211222121221111221111112211112122111212222222222111122111111111111111111111", "positions_angstrom": [[8.351, 9.391, 9.554], [5.124, 1.172, 6.145], [5.323, 3.706, 8.483], [8.865, 1.651, 5.848], [7.66, 2.62, 6.367], [10.136, 1.412, 6.818], [0.709, 0.223, 14.662], [3.931, 0.391, 10.275], [8.237, 4.099, 6.115], [4.528, 6.225, 8.489], [10.068, 10.046, 12.14], [8.641, 9.618, 7.975], [7.549, 8.554, 5.124], [4.053, 2.518, 13.264], [3.156, 3.216, 12.06], [0.167, 6.698, 8.509], [8.772, 8.165, 7.273], [3.753, 8.69, 8.95], [2.928, 10.038, 9.348], [9.89, 0.076, 7.697], [9.725, 3.987, 10.05], [4.874, 1.237, 12.556], [0.75, 8.021, 7.713], [8.442, 6.842, 12.851], [0.514, 0.288, 11.026], [2.434, 0.303, 8.009], [7.213, 8.779, 10.557], [7.85, 7.873, 11.701], [2.307, 3.834, 10.874], [3.409, 4.602, 9.964], [5.025, 7.752, 8.534], [9.002, 6.321, 5.305], [6.087, 1.837, 10.223], [10.246, 2.674, 7.847], [0.058, 0.704, 13.287], [6.013, 2.256, 8.68], [1.212, 1.245, 12.172], [3.163, 4.462, 7.086], [0.002, 2.694, 9.455], [1.197, 4.881, 11.466], [6.28, 9.936, 11.222], [3.552, 1.296, 5.765], [1.809, 5.321, 6.784], [3.196, 2.069, 14.525], [9.44, 5.14, 6.333], [1.423, 5.681, 8.337], [2.34, 0.419, 6.399], [10.211, 5.288, 10.914], [8.935, 7.883, 5.665], [7.305, 10.165, 7.251], [1.558, 9.833, 10.214], [9.434, 1.773, 13.657], [4.047, 4.688, 8.478], [1.264, 8.144, 6.164], [5.156, 1.198, 7.783], [0.493, 4.634, 6.063], [6.182, 7.868, 9.662], [5.285, 0.708, 11.098], [10.104, 1.253, 10.068], [9.471, 5.82, 7.811], [0.996, 1.225, 5.994], [10.416, 8.448, 5.26], [9.127, 5.576, 12.03], [2.024, 6.709, 5.917], [6.22, 2.295, 5.655], [6.49, 9.203, 6.202], [7.465, 2.416, 7.971], [5.609, 8.139, 7.058], [10.332, 6.711, 10.072], [2.268, 9.375, 5.877], [1.584, 2.85, 9.808], [5.518, 10.246, 5.468], [4.298, 4.678, 23.465], [2.607, 2.786, 17.844], [6.782, 9.927, 21.697], [8.257, 2.928, 23.084], [9.341, 6.418, 19.33], [5.367, 8.241, 19.835], [9.48, 7.396, 13.935], [1.533, 2.924, 21.698], [4.3, 8.176, 23.461], [6.78, 2.928, 21.701], [9.505, 2.936, 21.497], [4.301, 1.177, 23.462], [2.732, 6.434, 17.825], [5.668, 4.678, 21.992], [4.258, 9.929, 21.504], [5.273, 3.025, 17.715], [7.895, -0.154, 18.193], [1.533, 6.424, 21.7], [1.858, 1.172, 23.512], [9.552, 1.18, 23.45], [7.778, 2.687, 18.308], [0.419, 4.675, 21.983], [0.098, 9.937, 17.829], [7.112, 8.179, 23.512], [1.857, 4.672, 23.513], [0.113, 2.873, 17.788], [1.754, 4.724, 16.079], [5.404, 1.198, 19.758], [1.436, 1.195, 18.399], [0.422, 8.173, 21.981], [4.254, 6.43, 21.506], [5.448, 4.585, 19.859], [8.216, 8.085, 19.479], [-0.109, 1.188, 19.83], [6.468, 1.213, 17.651], [2.914, 8.272, 19.456], [8.095, 6.143, 15.611], [0.423, 1.174, 21.98], [7.113, 1.176, 23.511], [1.595, 8.214, 15.97], [5.24, 10.006, 17.64], [9.362, 9.75, 19.412], [4.053, 2.909, 19.387], [1.858, 8.176, 23.512], [2.606, -0.328, 17.734], [6.782, 6.427, 21.702], [1.535, 9.925, 21.695], [1.531, 4.752, 18.081], [9.597, 4.935, 15.117], [5.416, 6.266, 17.893], [9.551, 4.68, 23.457], [9.376, 3.084, 19.4], [9.553, 8.176, 23.452], [8.258, 6.426, 23.085], [4.253, 2.933, 21.506], [9.505, 6.428, 21.496], [7.111, 4.677, 23.515], [3.003, 2.923, 23.09], [8.259, 9.926, 23.082], [5.67, 1.177, 21.99], [9.508, 9.928, 21.496], [3.005, 9.924, 23.088], [0.22, 8.169, 19.801], [6.722, 4.598, 18.201], [2.793, 1.165, 19.829], [4.07, 6.476, 19.369], [3.005, 6.423, 23.09], [5.671, 8.178, 21.99], [4.081, 9.96, 19.345], [6.755, 4.689, 16.037], [0.213, 4.674, 19.779], [1.494, 8.168, 17.971], [0.544, 2.937, 15.288], [5.162, 3.64, 13.613], [0.214, 6.464, 17.811], [2.953, 4.665, 19.556], [6.668, 8.203, 17.936], [8.078, 6.147, 17.69], [7.476, 3.051, 14.343], [8.946, 9.989, 15.753], [4.84, 5.816, 12.624], [8.185, 4.738, 19.692], [2.978, 10.121, 15.35], [7.578, 8.079, 15.959], [7.162, 6.178, 13.611], [4.162, 4.523, 15.846], [7.068, 1.207, 15.82], [1.139, 6.437, 14.872], [3.109, 6.187, 14.014]]}, "run_times": ["melt and quench of 2 cells with the learned potential PET-MAD, 64 runs (161 atoms): 2,506 to 7,075 s each on 4 vCPUs (AMD EPYC, Intel Xeon).", "r²SCAN relaxation, 128 runs (161 atoms): 135 to 1,122 s each on 16 vCPUs (AMD EPYC, Intel Xeon).", "HSE06 single point, 4 runs (161 atoms): 545 to 1,214 s each on 16 vCPUs (AMD EPYC, Intel Xeon)."]}